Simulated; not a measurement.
{"formula": "Dy2GeO5", "space_group": "C2/c", "property": "band gap", "method": {"name": "HSE06, without phonons or spin–orbit coupling", "program": "our DFT code", "known_error": "In our tests on crystals other than halides to which it gave 4 to 6 eV, HSE06 missed 14 measured band gaps by 0.4 eV on average, nearly always too narrow, and 28 edges of absorption by as much, either way."}, "notes": ["Real 4f levels can lie within the gap, and absorb light below it.", "Coordinates of k are in the reciprocal axes of the conventional cell.", "The remaining notes are on the crystal's structure and ground state.", "Dy is calculated as trivalent, with its 4f electrons held in the core, so their moment and levels are left out. Its PAW file is pslibrary's, regenerated with an added f projector that was set by agreement with VASP."], "structure": {"cell": {"a": 14.886, "b": 6.802, "c": 10.418, "beta": 121.99}, "sites": [["Dy", "8f", 0.0347, 0.2422, 0.4628], ["Dy", "8f", 0.1367, 0.1324, 0.8354], ["Ge", "8f", 0.1848, 0.405, 0.3101], ["O", "8f", 0.0177, 0.0983, 0.8987], ["O", "8f", 0.0831, 0.5015, 0.1376], ["O", "8f", 0.1155, 0.2001, 0.32], ["O", "8f", 0.1965, 0.1537, 0.6742], ["O", "8f", 0.2042, 0.4292, 0.9505]], "relaxed_in": "r²SCAN", "starting_structure": "a calculated one from the Materials Project"}, "values": {"band_gap_eV": 5.75, "gap_type": "direct", "valence_top_at": "Γ", "conduction_bottom_at": "Γ", "least_direct_gap_eV": 5.75}, "ground_state": {"method": "r²SCAN", "program": "our DFT code", "energy_above_hull_meV_per_atom": 2, "band_gap_eV": 4.7, "magnetic_order_without_4f_moments": "none"}, "notes_on_the_results": {"notes": ["The valence bands are as high at the zone-boundary point k = (1, 0, 0), to within 0.01 eV."]}, "run_times": {"this_property": ["Our DFT code, HSE06 single point with band energies (32 atoms, 12 k-points, bands at 5 k-points): 4.3 min on 16 vCPUs (AMD EPYC)."]}}